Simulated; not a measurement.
{"formula": "Zr4Pd2O", "space_group": "Fd-3m", "property": "Raman spectrum", "method": {"name": "harmonic modes at Γ, from force constants by displacements in r²SCAN", "program": "The DFT code, with our own scripts for the modes and their symmetries", "known_error": "In our tests on 8 metals, half of 23 measured Raman lines were met within 2.1%, but three were 13 to 15% off; none of those crystals had an imaginary mode at Γ."}, "notes": ["The lines' areas aren't calculated.", "Scattering by magnons is left out.", "A negative frequency is an imaginary one.", "The k-points can move a metal's low modes far: in our tests a denser mesh raised one by half in one metal, and made a large imaginary one real in another."], "caution": "Some of these results are doubtful; see the notes after them.", "structure": {"origin_choice": 2, "cell": {"a": 12.502}, "sites": [["Zr", "16c", 0, 0, 0], ["Zr", "48f", 0.4435, 0.125, 0.125], ["Pd", "32e", 0.2156, 0.2156, 0.2156], ["O", "16d", 0.5, 0.5, 0.5]], "relaxed_in": "r²SCAN", "starting_structure": "a measured one from the Crystallography Open Database"}, "values": {"lines_allowed_by_symmetry": 9, "strongest_line_cm-1": null, "strongest_line_percent_of_area": null, "strongest_line_efficiency_1e-9_per_cm_per_sr": null, "total_efficiency_1e-9_per_cm_per_sr": null, "lines": [{"frequency_cm-1": -44, "symmetry": "T2g", "kinetic_energy_and_motion": "Pd 85%"}, {"frequency_cm-1": 99, "symmetry": "Eg", "kinetic_energy_and_motion": "Zr 87%"}, {"frequency_cm-1": 108, "symmetry": "T2g", "kinetic_energy_and_motion": "Pd 69%, Zr 31%"}, {"frequency_cm-1": 113, "symmetry": "A1g", "kinetic_energy_and_motion": "Pd 92%"}, {"frequency_cm-1": 117, "symmetry": "T2g", "kinetic_energy_and_motion": "Zr 72%, Pd 28%"}, {"frequency_cm-1": 119, "symmetry": "Eg", "kinetic_energy_and_motion": "Pd 87%"}, {"frequency_cm-1": 191, "symmetry": "A1g", "kinetic_energy_and_motion": "Zr 92%"}, {"frequency_cm-1": 195, "symmetry": "T2g", "kinetic_energy_and_motion": "Zr 83%, Pd 17%"}, {"frequency_cm-1": 217, "symmetry": "T2g", "kinetic_energy_and_motion": "Zr 99%"}], "optical_modes_by_where_symmetry_allows_them": {"Raman": "2A1g + 2Eg + 5T2g", "infrared": "8T1u", "neither Raman nor infrared": "4A2u + 4Eu + 3T1g + 5T2u"}}, "ground_state": {"method": "r²SCAN", "program": "dft", "energy_above_hull_meV_per_atom": 3, "magnetic_order": "ferromagnetic", "kind_of_order_is_decided_in_this_method": false}, "notes_on_the_results": {"notes": ["In r²SCAN the crystal has no gap, so any laser would be in resonance.", "An imaginary frequency means that in r²SCAN the crystal would distort along that vibration. Moving the atoms along the vibration at 64i cm⁻¹ would lower the space group to I-4m2 or I4_122, or further, depending on how its components are combined.", "An imaginary mode, Eu at 64i cm⁻¹, isn't Raman-active, and so isn't among the lines.", "Its harmonic spectrum, by frozen waves, has a mode of 69i cm⁻¹ at L, so the crystal may distort at 0 K, and all of this is for the undistorted structure. r²SCAN can invent an imaginary mode in a magnetic metal: in our test it gave a stable ferromagnet (hcp Co) a large one, in two programs.", "The remaining notes are on the crystal's structure and ground state.", "The magnetic order is undecided, since the lowest states are too close to rank with confidence. DFT often gives a metal weak moments that the real one lacks, so this one's may not be real."]}, "run_times": {"this_property": ["r²SCAN finite-difference Γ-point phonons with their ground state (28 atoms, 6×6×6 k-mesh, spin-polarised): 33 min on 16 vCPUs (AMD EPYC)."]}}